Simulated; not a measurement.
{"formula": "C6H18Cl2N6Pt", "space_group": "P2_1/c", "property": "Bader charges", "method": {"name": "r²SCAN+rVV10, with Bader's analysis of the density", "program": "our DFT code", "known_error": "In our tests on over 100 crystals, our DFT code's and VASP's mean charges of an element differed by 0.01 e in the median, and by about 0.3 e at most, in perchlorates, where our DFT code's match a calculation with all the electrons."}, "notes": ["Sites are numbered by element in the order of the structure's list, and are given only where an element's atoms differ by 0.05 e or more.", "A Bader charge is not an oxidation state: in a salt it's usually smaller, and in an alloy it also counts how the atoms share the space.", "Our own script averages the atoms' charges, and gives any maximum of the density on a bond between two like atoms of a non-metal or metalloid to those atoms.", "The values leave out spin–orbit coupling.", "The remaining notes are on the crystal's structure and ground state.", "In a crystal of molecules, the gap in r²SCAN+rVV10 was typically 35 to 45% narrower than by G₀W₀ in our tests."], "structure": {"cell": {"a": 8.263, "b": 5.868, "c": 12.956, "beta": 105.84}, "sites": [["Pt", "2a", 0, 0, 0], ["C", "4e", 0.1918, 0.1512, 0.2201], ["C", "4e", 0.3347, 0.2357, 0.4065], ["C", "4e", 0.3989, 0.0427, 0.7579], ["N", "4e", 0.1172, 0.5246, 0.7575], ["N", "4e", 0.15, 0.1944, 0.1165], ["N", "4e", 0.3042, 0.2214, 0.7925], ["H", "4e", 0.0459, 0.6279, 0.7006], ["H", "4e", 0.1653, 0.5919, 0.8316], ["H", "4e", 0.1817, 0.1484, 0.596], ["H", "4e", 0.2162, 0.2137, 0.4272], ["H", "4e", 0.3271, 0.6156, 0.2391], ["H", "4e", 0.3975, 0.1171, 0.9505], ["H", "4e", 0.4132, 0.0846, 0.4319], ["H", "4e", 0.4346, 0.0957, 0.6863], ["H", "4e", 0.5135, 0.0128, 0.822], ["Cl", "4e", 0.2154, 0.7432, 0.0126]], "relaxed_in": "r²SCAN+rVV10", "starting_structure": "a measured one from the Crystallography Open Database"}, "values": {"mean_charges_e": {"Pt": 0.67, "C": 0.81, "N": -1.27, "H": 0.18, "Cl": -0.55}, "charges_of_unlike_sites_e": {"C1": 1.74, "C2": 0.34, "C3": 0.34, "H1": 0.45, "H2": 0.47, "H3": 0.43, "H4": 0.05, "H5": 0.05, "H6": 0.06, "H7": 0.02, "H8": 0.03, "H9": 0.06}, "mean_basin_volumes_Å3": {"Pt": 20.8, "C": 7.2, "N": 13.8, "H": 5.2, "Cl": 29.9}}, "ground_state": {"method": "r²SCAN+rVV10", "program": "our DFT code", "energy_above_hull_meV_per_atom": 145, "magnetic_order": "none"}, "run_times": {"this_property": ["Our DFT code, r²SCAN+rVV10 single point with Bader charges (66 atoms, 72 k-points): 28 s on 16 vCPUs (AMD EPYC)."]}}